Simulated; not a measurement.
{"formula": "Sr2MgSnO5", "space_group": "Cmc2_1", "property": "elastic stiffness", "method": {"name": "r²SCAN, from the stresses under strains of about 1% with the atoms relaxed, at 0 K", "program": "dft", "known_error": "In our tests of r²SCAN on semiconductors and insulators without moments, the bulk modulus was typically 6% from the measured one (167 crystals), and the shear modulus 4%, mostly too high (57)."}, "notes": ["The constants are the independent ones, in Voigt's notation, with x along a and y in the plane of a and b.", "The first three moduli are a polycrystal's, as Hill's means of Reuss's and Voigt's bounds, and they give the sound speeds and the Debye temperature. The hydrostatic bulk modulus is a single crystal's, in the limit of zero pressure. The minimum conductivity is Cahill's estimate of what vibrations alone would carry in the same solid fully disordered, at high temperature, and isn't the crystal's.", "An elastically stable crystal can still have unstable vibrations.", "The values leave out spin–orbit coupling.", "The remaining notes are on the crystal's structure and ground state.", "The gap in r²SCAN is typically 20 to 30% too narrow, by our tests."], "structure": {"cell": {"a": 3.326, "b": 13.493, "c": 11.055}, "sites": [["Sr", "4a", 0, 0.0913, 0], ["Sr", "4a", 0, 0.1382, 0.3762], ["Mg", "4a", 0, 0.4681, 0.2242], ["Sn", "4a", 0, 0.2161, 0.6567], ["O", "4a", 0, 0.064, 0.6375], ["O", "4a", 0, 0.2747, 0.0297], ["O", "4a", 0, 0.3069, 0.2744], ["O", "4a", 0, 0.3667, 0.6795], ["O", "4a", 0, 0.4945, 0.8922]], "relaxed_in": "r²SCAN", "starting_structure": "a calculated one from the Alexandria database"}, "values": {"bulk_modulus_GPa": 69.6, "shear_modulus_GPa": 49.1, "young_modulus_GPa": 119, "poisson_ratio": 0.21, "elastically_stable": true, "elastic_constants_GPa": {"C11": 216, "C12": 41.7, "C13": 26.9, "C22": 171, "C23": 61.7, "C33": 66.8, "C44": 67.2, "C55": 37.4, "C66": 67.6}, "density_g_per_cm3": 5.33, "hydrostatic_bulk_modulus_GPa": 59.8, "bulk_modulus_bounds_GPa": [59.8, 79.4], "shear_modulus_bounds_GPa": [42.2, 56.0], "universal_anisotropy_index": 2.0, "bulk_over_shear_modulus": 1.42, "young_moduli_along_x_y_z_GPa": [203, 113, 43.9], "linear_compressibilities_along_x_y_z_per_TPa": [2.89, 0.24, 13.6], "longitudinal_sound_speed_km_per_s": 5.03, "transverse_sound_speed_km_per_s": 3.03, "mean_sound_speed_km_per_s": 3.36, "debye_temperature_K": 417, "minimum_lattice_thermal_conductivity_W_per_m_K": 1.1}, "ground_state": {"method": "r²SCAN", "program": "dft", "energy_above_hull_meV_per_atom": 108, "magnetic_order": "none"}, "run_times": {"this_property": ["r²SCAN relaxation in a fixed cell for the elastic constants, 7 runs (18 atoms, 96 k-points): from 17 s (3 steps) to 36 s (6 steps) on 16 vCPUs (AMD EPYC), summing to 3.5 min."]}}